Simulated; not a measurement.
{"formula": "Fe0.733Nb0.267B", "space_group": "Cmcm", "property": "random alloy", "of": {"alloy": "Fe1-xNbxB", "x": 0.267}, "method": {"name": "r²SCAN on a special quasirandom cell of 60 atoms, at 0 K and without the entropy of mixing", "program": "The DFT code, and icet 4.0 for the arrangement", "known_error": "We have no test on such alloys, and in our tests on eight alloys of two metals, the mixing energy missed the measured or fitted one by 17 meV per atom on average, and by 48 in Cu–Au."}, "notes": ["The cell's spins were started in the ferromagnetic order that was found for FeB. No other start was tried, so a lower state may exist, and a real alloy's spins may be disordered. The mixing energy is taken from each end member's own lowest state, which for NbB has no moments.", "In our tests on metals, r²SCAN made strong magnets' moments 14% too large on average, and gave moments to many that have no magnetic order, which can also shift a mixing energy.", "The distances are means over each shared site's 7 nearest atoms.", "r²SCAN puts the magnetic metals Cr, Fe and Co too low in energy beside many of their compounds, so one that has been made can seem unstable, most of all where that element is among its competing phases. In our tests, the formation energies of CoSb, Co₂P, Zr₂Co, HfCo₂, FeGe, FeSi and Cr₃Si lay about 0.1 to 0.2 eV per atom above measured ones, but those of Pt's alloys with Cr or Fe (CrPt₃, FePt, FePt₃ and Fe₃Pt) lay about as far below."], "structure": {"cell": {"a": 3.06, "b": 8.058, "c": 2.991}, "sites": [[{"Fe": 0.733, "Nb": 0.267}, "4c", 0, 0.1449, 0.25], ["B", "4c", 0, 0.4392, 0.25]], "relaxed_in": "r²SCAN", "starting_structure": "one between the relaxed FeB and NbB, both begun in the structure of FeB, which is a calculated one from the Materials Project"}, "values": {"mixing_energy_meV_per_atom": 115.5, "interaction_parameter_eV_per_shared_site": 1.181, "formation_energy_eV_per_atom": -0.306, "net_spin_moment_μB_per_atom": 0.81, "mean_sizes_of_spin_moments_in_atomic_spheres_μB": {"Fe": 2.29}, "density_g_per_cm3": 6.89, "volume_Å3_per_atom": 9.22, "volume_above_vegards_law_percent": 3.8, "mean_nearest_neighbour_distances_Å": {"Fe–B": 2.25, "Nb–B": 2.32}}, "ground_state": {"method": "r²SCAN", "program": "dft", "energy_above_hull_meV_per_atom": 152}, "notes_on_the_results": {"notes": ["Among measured and predicted phases the hull is of Fe2B (I4/mcm), Nb5B12 (R-3m) and Nb2B3 (Cmcm), and lies 37 meV per atom below the end members in this structure, from which the mixing energy is taken.", "The mixing energy takes the end members on the cell's own k-points, and would be 115.5 meV per atom with them on their usual meshes. In our tests on small cells of metals, the k-points left errors of up to 4 meV per atom in the mixing energy.", "The structure is the supercell's average, in FeB's symmetry, and the atoms lie up to 0.16 Å from its sites. A learned potential took the relaxation's first steps, and DFT finished it.", "The formation energy is relative to ferromagnetic bcc Fe, bcc Nb and α-rhombohedral B."]}, "run_times": {"this_property": ["r²SCAN single point, 12 runs: from 6 s (4 atoms, 270 k-points, spin-polarised) to 12 s (8 atoms, 720 k-points, spin-polarised, light settings) on 4 vCPUs (AMD EPYC), summing to 1.8 min.", "r²SCAN single point, 8 runs (spin-polarised): from 4 s (8 atoms, 720 k-points, light settings) to 7 s (8 atoms, 1,352 k-points) on 16 vCPUs (AMD EPYC), summing to 45 s.", "r²SCAN relaxation, 6 runs (spin-polarised): from 7 s (4 atoms, 1,200 k-points, 7 steps) to 17 s (16 atoms, 330 k-points, 9 steps) on 16 vCPUs (AMD EPYC), summing to 63 s.", "r²SCAN relaxation, 2 runs (4 atoms, 1,200 k-points): 6 s (2 steps) and 24 s (8 steps) on 4 vCPUs (AMD EPYC).", "r²SCAN single point with band energies (4 atoms, 6,912 k-points, bands at 1,002 k-points, spin-polarised): 8 s on 16 vCPUs (AMD EPYC).", "The learned potential PET-MAD, first guess at the structure, which DFT may not use (4 atoms): 10 s on 4 vCPUs (AMD EPYC).", "r²SCAN single point, 4 runs (4 atoms): from 3 s (972 k-points, light settings) to 6 s (972 k-points, spin-polarised, light settings) on 4 vCPUs (AMD EPYC), summing to 18 s.", "r²SCAN single point, 3 runs: from 9 s (4 atoms, 2,700 k-points) to 4.3 min (60 atoms, 180 k-points, spin-polarised) on 16 vCPUs (AMD EPYC), summing to 4.6 min.", "r²SCAN relaxation (4 atoms, 864 k-points, 6 steps): 6 s on 4 vCPUs (AMD EPYC).", "r²SCAN relaxation, 2 runs: 9 s (4 atoms, 4,400 k-points, 6 steps) and 5.8 min (60 atoms, 80 k-points, spin-polarised, 7 steps) on 16 vCPUs.", "r²SCAN single point with band energies (4 atoms, 972 k-points, bands at 704 k-points): 8 s on 4 vCPUs (AMD EPYC).", "The learned potential PET-OMat, relaxations of the shaken end members, with the choice of their supercell (60 atoms): 17 s on 4 vCPUs (AMD EPYC).", "icet and the learned potential PET-OMat, search for a special quasirandom structure, and its relaxation to start DFT from (60 atoms): 34 s on 4 vCPUs (AMD EPYC).", "Together these used 3.6 vCPU-hours.", "Its runs, timed or not, include those on its pure end members."]}}